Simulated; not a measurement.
{"formula": "CuScZrSe4", "space_group": "Imma", "property": "electric field gradients and quadrupole couplings", "method": {"name": "r²SCAN", "program": "dft", "known_error": "In our tests on 74 crystals, 83 quadrupole couplings of various elements lay typically 10% from the measured ones, and within 25% four times in five, though small ones can be far off."}, "notes": ["The gradients are for atoms at rest. Vzz is the tensor's principal value of largest size. A coupling is the size of eQVzz/h, for the isotope's tabulated quadrupole moment Q (Stone, IAEA, INDC(NDS)-0833, 2021). A site's number counts its element's sites in the structure's order.", "The remaining notes are on the crystal's structure and ground state.", "r²SCAN puts Cu's and Ag's filled d levels too high, so such a compound's gap is typically 0.6 to 1.1 eV too narrow, and can close."], "caution": "Some of these results are doubtful; see the notes after them.", "values": {"sites": {"Cu": {"Vzz_1e21_V_per_m2": -0.88, "asymmetry": 0.89, "Vzz_axis": "along a", "isotope": "63Cu", "quadrupole_coupling_size_MHz": 4.66, "highest_NQR_line_MHz": 2.62}, "Sc": {"Vzz_1e21_V_per_m2": 0.96, "asymmetry": 0.14, "isotope": "45Sc", "quadrupole_coupling_size_MHz": 5.13, "highest_NQR_line_MHz": 1.1}, "Zr": {"Vzz_1e21_V_per_m2": 2.35, "asymmetry": 0.73, "isotope": "91Zr", "quadrupole_coupling_size_MHz": 10.0, "highest_NQR_line_MHz": 2.77}, "Se1": {"Vzz_1e21_V_per_m2": 5.69, "asymmetry": 0.24}, "Se2": {"Vzz_1e21_V_per_m2": 6.03, "asymmetry": 0.04}}}, "structure": {"cell": {"a": 7.717, "b": 7.732, "c": 10.929}, "sites": [["Cu", "4e", 0, 0.25, 0.6205], ["Sc", "4a", 0, 0, 0], ["Zr", "4c", 0.25, 0.25, 0.25], ["Se", "8h", 0, 0.0046, 0.2488], ["Se", "8i", 0.2437, 0.25, 0.0044]], "relaxed_in": "r²SCAN", "starting_structure": "a calculated one from the Alexandria database"}, "ground_state": {"method": "r²SCAN", "program": "dft", "energy_above_hull_meV_per_atom": 0, "magnetic_order": "none"}, "notes_on_the_results": {"notes": ["By Löwdin's projections, Cu's d orbitals hold 9.80 electrons, and dxy + dx²−y² − (dxz + dyz)/2 − dz² is 0.00, with z along the axis of Vzz. These counts move charge from anions to cations, so they compare only between sites with like neighbours, and to about 0.03 electron. A positive imbalance makes Vzz more positive, but uneven p orbitals, which aren't counted, often outweigh it.", "At Sc, Zr, Se1 and Se2, a coarser mesh of k-points may change the gradient by up to a quarter, or by 0.04 × 10²¹ V/m² where it is small.", "Where the asymmetry is near 1, Vzz's sign and axis say little."]}, "run_times": {"this_property": ["r²SCAN single point with electric field gradients, 2 runs (14 atoms): 14 s (300 k-points) and 30 s (576 k-points) on 16 vCPUs (AMD EPYC).", "r²SCAN single point (14 atoms, 300 k-points): 17 s on 16 vCPUs (AMD EPYC).", "Together these used 16 vCPU-minutes."]}}